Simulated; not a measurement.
{"formula": "Cu5Si2Se7", "space_group": "C2", "property": "relaxed structure and formation energy", "method": {"name": "r²SCAN", "program": "dft", "known_error": "On compounds other than oxides and halides in our tests, it missed measured formation enthalpies by 0.06 eV per atom and volumes by 1.6% on average. Its competing phases and elements may have used any of our builds. Put on one zero, their energies agreed within 0.13 meV per atom in nine of ten, but about one magnetic run in fifty ended in another state."}, "notes": ["A learned potential took the relaxation's first steps, and DFT finished it. No distortion of lower symmetry was looked for, except any that an order of spins or orbitals brings, so the crystal may be unstable against one.", "The hull is built from a list of measured and predicted phases of these elements, in the same method. Most of those were relaxed by a learned potential and then loosely by DFT, which in a few left the potential's cell as it was.", "In our tests the cohesive energies of 22 transition metals missed by 0.4 eV per atom on average, and a compound carries its elements' errors in proportion.", "The states at the Fermi level are averaged over about 0.1 eV.", "A label such as Cu1 counts that element's sites, in the structure's order.", "The formation energy is relative to fcc Cu, diamond Si and trigonal Se."], "structure": {"cell": {"a": 12.173, "b": 5.563, "c": 8.602, "beta": 98.47}, "sites": [["Cu", "2a", 0, 0, 0], ["Cu", "4c", 0.1422, 0.0184, 0.4336], ["Cu", "4c", 0.2109, 0.5086, 0.1412], ["Si", "4c", 0.0733, 0.4949, 0.7181], ["Se", "2b", 0, 0.7447, 0.5], ["Se", "4c", 0.0677, 0.2609, 0.216], ["Se", "4c", 0.1424, 0.7506, 0.9185], ["Se", "4c", 0.2154, 0.2705, 0.6473]], "relaxed_in": "r²SCAN", "before_relaxation": {"source": "a guess, made by putting other elements into another crystal's structure, and relaxing or resizing it with learned potentials", "space_group": "C2", "cell": {"a": 12.236, "b": 5.497, "c": 8.658, "beta": 98.22}, "sites": [["Cu", "2a", 0, 0, 0], ["Cu", "4c", 0.1408, 0.0199, 0.4331], ["Cu", "4c", 0.2119, 0.5097, 0.1413], ["Si", "4c", 0.074, 0.4947, 0.7189], ["Se", "2b", 0, 0.7426, 0.5], ["Se", "4c", 0.067, 0.2627, 0.2157], ["Se", "4c", 0.1422, 0.7507, 0.9181], ["Se", "4c", 0.2151, 0.2705, 0.6466]]}}, "values": {"formation_energy_eV_per_atom": -0.365, "energy_above_hull_meV_per_atom": 1, "cohesive_energy_eV_per_atom": 3.69, "band_gap_eV": 0.0, "states_at_fermi_level_per_eV_per_atom": 0.46, "unenhanced_sommerfeld_coefficient_mJ_per_K2_per_mol_of_atoms": 1.08, "density_g_per_cm3": 5.34, "volume_Å3_per_atom": 20.58, "magnetic_order": "none", "dimensions_of_bonding": 3, "is_polar": true, "nearest_neighbours_Å": {"Si–Se": 2.29, "Cu–Se": 2.38}, "neighbours": {"Cu1, Cu2 and Cu3": "4 Se at 2.38 to 2.44 Å [CuSe₄ tetrahedron, angles 106 to 113°]", "Si": "4 Se (2 at 2.29, 1 at 2.30 and 1 at 2.40 Å) [SiSe₄ tetrahedron]", "Se1": "2 Si at 2.40 Å and 2 Cu at 2.44 Å", "Se2, Se3 and Se4": "1 Si at 2.29 to 2.30 Å and 3 Cu at 2.38 to 2.41 Å"}, "shortest_distances_of_other_pairs_Å": {"Cu–Si": 3.78, "Cu–Cu": 3.8, "Si–Si": 3.91}, "lowest_mixture_of_other_formulas": [{"formula": "Cu3SiSe4", "space_group": "I-42m", "share_of_atoms": 0.898, "formation_energy_eV_per_atom": -0.36, "structure_is_from": "OQMD"}, {"formula": "SiSe2", "space_group": "P2_1/c", "share_of_atoms": 0.076, "formation_energy_eV_per_atom": -0.526, "structure_is_by_analogy": true}, {"formula": "Cu4Si", "space_group": "P2_13", "share_of_atoms": 0.025, "formation_energy_eV_per_atom": -0.081, "structure_is_from": "our own calculations"}], "energy_above_that_mixture_meV_per_atom": 1}, "notes_on_the_results": {"notes": ["Through their 4 Se, Cu1 and Cu3 each share corners with 8 Cu (Cu–Se–Cu 106 to 111°) and 4 Si. Through its 4 Se, Cu2 shares corners with 7 Cu (Cu–Se–Cu 103 to 111°) and 5 Si. Through its 4 Se, Si shares corners with 11 Cu and 1 Si (Si–Se–Si 109°).", "The SiSe₂ in the mixture lies 9 meV per atom below a measured form, which is in space group Ibam (COD 2107125).", "Another structure of this formula, one built by analogy with a form of Cu₅Si₂S₇, in space group Cc, lies 7 meV per atom above the crystal.", "The relaxed crystal is itself among the listed phases, one built by analogy with a form of Cu₅Sn₂Se₇.", "No lower state came from starting with parallel spins."]}, "run_times": {"relaxation_and_ground_state": ["The learned potential PET-MAD, first guess at the structure, which DFT may not use (14 atoms): 17 s on 4 vCPUs (Intel Xeon).", "r²SCAN single point, 2 runs (14 atoms): 30 s (30 k-points, spin-polarised) and 33 s (108 k-points, light settings) on 4 vCPUs (AMD EPYC).", "r²SCAN single point, 3 runs (14 atoms): from 18 s (108 k-points, spin-polarised, light settings) to 33 s (360 k-points) on 16 vCPUs (AMD EPYC), summing to 72 s.", "r²SCAN relaxation (14 atoms, 162 k-points, 5 steps): 27 s on 16 vCPUs (AMD EPYC).", "r²SCAN single point with band energies (14 atoms, 192 k-points, bands at 216 k-points): 51 s on 16 vCPUs (AMD EPYC).", "Together these used 45 vCPU-minutes."]}}